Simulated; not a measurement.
{"formula": "Cu2CrTi3(PO4)6", "space_group": "P1", "property": "magnetic ground state among collinear orders", "method": {"name": "r²SCAN+U (U = 3 eV on Cu, 1 eV on Cr and 1.4 eV on Ti)", "program": "dft", "known_error": "On oxides and halides with a U in our tests, it told rightly whether a magnet has a net moment or is an antiferromagnet in 158 of 184, missed measured ordered moments by 0.3 μB on average, and gave an order to 10 of 11 that really have none. Its competing phases and elements may have used any of our builds. Put on one zero, their energies agreed within 0.13 meV per atom in nine of ten, but about one magnetic run in fifty ended in another state."}, "notes": ["The moments are spins alone, and a site's is that within a sphere whose radius is about 0.4 of its atom's shortest bond.", "A label such as Cu2 counts that element's sites, in the structure's order.", "The polarisation is averaged over about 0.1 eV.", "With a U, an order of the d orbitals can distort a crystal far more than it really does."], "caution": "Some of these results are doubtful; see the notes after them.", "values": {"magnetic_order": "ferrimagnetic", "kind_of_order_is_decided_in_this_method": false, "net_moment_μB_per_formula_unit": 2.0, "magnetisation_T": 0.053, "site_moments_μB": {"Cu2": -0.34, "Cu1": -0.48, "Cr": 2.39}, "spin_polarisation_at_fermi_level_percent": 100, "whole_band_gap_of_the_insulating_spin_eV": 2.86, "list_of_orders": [{"order": "the ground state's order (spins opposed in all of the Cr–Cu1 pairs at 2.90 Å, all at 6.27 Å and all at 6.42 Å)", "energy_meV_per_magnetic_atom": -2.0}, {"order": "spins opposed in all of the Cr–Cu1 pairs at 2.90 Å, all at 6.27 Å and half at 6.42 Å", "energy_meV_per_magnetic_atom": -1.4}, {"order": "spins opposed in half of the Cr–Cu1 pairs at 2.90 Å, half at 6.27 Å and half at 6.42 Å", "energy_meV_per_magnetic_atom": -1.3}, {"order": "spins opposed in all of the Cr–Cu1 pairs at 2.90 Å, all at 6.27 Å and none at 6.42 Å", "energy_meV_per_magnetic_atom": -0.9}, {"order": "parallel spins", "energy_meV_per_magnetic_atom": 0}]}, "structure": {"cell": {"a": 8.404, "b": 8.523, "c": 8.526, "alpha": 60.26, "beta": 60.72, "gamma": 60.75}, "sites": [["Cu", "1a", 0, 0, 0], ["Cu", "1a", 0.4989, 0.4973, 0.506], ["Cr", "1a", 0.4187, 0.8614, 0.8622], ["Ti", "1a", 0.0682, 0.6466, 0.6454], ["Ti", "1a", 0.5702, 0.1471, 0.1442], ["Ti", "1a", 0.9252, 0.3605, 0.3587], ["P", "1a", 0.2402, 0.2488, 0.9643], ["P", "1a", 0.247, 0.9612, 0.5452], ["P", "1a", 0.2554, 0.5415, 0.2535], ["P", "1a", 0.7363, 0.4691, 0.7506], ["P", "1a", 0.7423, 0.0439, 0.4642], ["P", "1a", 0.752, 0.757, 0.0383], ["O", "1a", 0.0633, 0.3134, 0.1241], ["O", "1a", 0.067, 0.1211, 0.4983], ["O", "1a", 0.0757, 0.4904, 0.3216], ["O", "1a", 0.2212, 0.0837, 0.9547], ["O", "1a", 0.2295, 0.9491, 0.7375], ["O", "1a", 0.2364, 0.7314, 0.09], ["O", "1a", 0.2525, 0.4134, 0.7728], ["O", "1a", 0.2604, 0.7677, 0.5604], ["O", "1a", 0.2699, 0.5565, 0.4189], ["O", "1a", 0.4231, 0.1886, 0.0073], ["O", "1a", 0.4268, 0.0056, 0.3808], ["O", "1a", 0.435, 0.3796, 0.1941], ["O", "1a", 0.5575, 0.6283, 0.8029], ["O", "1a", 0.5613, 0.0114, 0.6233], ["O", "1a", 0.5687, 0.8118, 0.0058], ["O", "1a", 0.7304, 0.4419, 0.5869], ["O", "1a", 0.7386, 0.2393, 0.4354], ["O", "1a", 0.7502, 0.594, 0.231], ["O", "1a", 0.7522, 0.2768, 0.9168], ["O", "1a", 0.7592, 0.0563, 0.2695], ["O", "1a", 0.7712, 0.9244, 0.0481], ["O", "1a", 0.9214, 0.5108, 0.6876], ["O", "1a", 0.9252, 0.882, 0.5057], ["O", "1a", 0.9325, 0.6957, 0.8769]], "relaxed_in": "r²SCAN+U (U = 3 eV on Cu, 1 eV on Cr and 1.4 eV on Ti)", "starting_structure": "a calculated one from the Alexandria database"}, "ground_state": {"method": "r²SCAN+U", "program": "dft", "energy_above_hull_meV_per_atom": 14}, "notes_on_the_results": {"notes": ["By their coarse meshes of k-points, the list's energies can be several meV off.", "The crystal's relaxation began in space group R3 with 36 atoms in the primitive cell, and didn't keep that symmetry.", "The magnetic order is undecided, since the lowest states are too close to rank with confidence. One of them has a net moment of 1.0 μB per formula unit, and the values are for another. Spins are opposed in all of the Cr–Cu1 pairs at 2.90 Å.", "This is the lowest state found from 18 collinear starts. The list's distances and energies, per magnetic atom, are from rougher runs with fewer k-points, on the structure relaxed from parallel spins. With the two compared states relaxed and with the full k-points, this state lies 2.2 meV per magnetic atom below parallel spins. The list leaves out further states, from −0.5 up. The atoms that count as magnetic here are half of the Cu and all of the Cr.", "The electrons with a U may settle in several states, and this is the lowest that a search found in this cell. The orbitals with a U have less symmetry than the starting structure, and the atoms were free to follow. A run that starts from free atoms' orbitals, with high parallel spins, ends instead in another metallic state. That lies 7 meV per atom above the lowest state that a search of the orbitals finds, with both on a starting guess that a learned potential had relaxed and DFT hadn't.", "The ground state's Fermi level lies less than 0.1 eV above a gap of about 1.0 eV, with 1 electron between them for every 36 atoms, and less than 0.1 eV below a gap of about 1.4 eV, with 1 hole between them for every 36 atoms. It is a half-metal, with its gap in the minority spin.", "The crystal comes out as a metal with its U, which suits insulators: a U favours moments, and an order of charges or orbitals that would open a gap can be missed."]}}